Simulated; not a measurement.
{"formula": "RbCrSnS4", "space_group": "Pm", "property": "relaxed structure and formation energy", "method": {"name": "r²SCAN+rVV10", "program": "dft"}, "notes": ["A learned potential took the relaxation's first steps, and DFT finished it. No distortion of lower symmetry was looked for, except any that an order of spins or orbitals brings, so the crystal may be unstable against one.", "The values with spin–orbit coupling rest on a further run, with no atom moved and the spins started along c. All the others leave it out.", "The hull is built from a list of measured and predicted phases of these elements, in the same method. Most of those were relaxed by a learned potential and then loosely by DFT, which in a few left the potential's cell as it was.", "In our tests the cohesive energies of 22 transition metals missed by 0.4 eV per atom on average, and a compound carries its elements' errors in proportion.", "A label such as S1 counts that element's sites, in the structure's order.", "Our list of phases has no other structure of this formula, so none was compared.", "Its gap is called direct or indirect in the zone of the magnetic cell, which is 4 times as large as the crystal's primitive cell and folds its bands.", "Without a U, the gap in r²SCAN+rVV10 of a compound with moments on an open d shell can be several times too narrow.", "r²SCAN+rVV10 can choose the wrong magnetic order, or give one to a crystal that really has none."], "structure": {"cell": {"a": 6.194, "b": 3.654, "c": 8.118, "beta": 105.44}, "sites": [["Rb", "1a", 0, 0, 0], ["Cr", "1a", 0.1372, 0, 0.5061], ["Sn", "1b", 0.6375, 0.5, 0.5032], ["S", "1a", 0.521, 0, 0.6849], ["S", "1a", 0.754, 0, 0.3231], ["S", "1b", 0.0449, 0.5, 0.6749], ["S", "1b", 0.2303, 0.5, 0.3363]], "relaxed_in": "r²SCAN+rVV10", "before_relaxation": {"source": "a calculated one, made by putting other elements into a structure from the Materials Project or the Crystallography Open Database and relaxing it with the learned potential PET-OMat", "space_group": "Pm", "cell": {"a": 6.242, "b": 3.703, "c": 8.206, "beta": 105.09}, "sites": [["Rb", "1a", 0, 0, 0], ["Cr", "1a", 0.1363, 0, 0.5088], ["Sn", "1b", 0.6358, 0.5, 0.5054], ["S", "1a", 0.5143, 0, 0.6854], ["S", "1a", 0.7607, 0, 0.3289], ["S", "1b", 0.0448, 0.5, 0.6747], ["S", "1b", 0.2274, 0.5, 0.3413]]}}, "values": {"formation_energy_eV_per_atom": -1.009, "energy_above_hull_meV_per_atom": 0, "cohesive_energy_eV_per_atom": 3.92, "band_gap_eV": 1.42, "gap_is_direct": false, "least_direct_gap_eV": 1.76, "density_g_per_cm3": 3.6, "volume_Å3_per_atom": 25.3, "magnetic_order": "antiferromagnetic", "kind_of_order_is_decided_in_this_method": true, "net_moment_μB_per_formula_unit": 0.0, "formation_energy_with_spin_orbit_eV_per_atom": -1.007, "band_gap_with_spin_orbit_eV": 1.42, "dimensions_of_bonding": 3, "is_polar": true, "nearest_neighbours_Å": {"Cr–S": 2.43, "Sn–S": 2.53, "Rb–S": 3.28}, "neighbours": {"Rb": "6 S (4 at 3.28, 1 at 3.36 and 1 at 3.37 Å)", "Cr": "6 S (1 at 2.43, 3 at 2.44 and 2 at 2.45 Å) [CrS₆ octahedron, angles 83 to 97°]", "Sn": "6 S at 2.53 to 2.57 Å [SnS₆ octahedron, angles 85 to 95°]", "S1 and S2": "1 Cr at 2.43 to 2.44 Å, 2 Sn at 2.56 to 2.57 Å and 1 Rb at 3.36 to 3.37 Å", "S3 and S4": "2 Cr at 2.44 to 2.45 Å, 1 Sn at 2.53 to 2.54 Å and 2 Rb at 3.28 Å"}, "shortest_distances_of_other_pairs_Å": {"Cr–Sn": 3.59, "Rb–Rb": 3.65, "Cr–Cr": 3.65, "Sn–Sn": 3.65, "Rb–Cr": 3.97}, "lowest_mixture_of_other_formulas": [{"formula": "Rb2Sn2S5", "space_group": "C2/c", "share_of_atoms": 0.514, "formation_energy_eV_per_atom": -0.938, "structure_is_by_analogy": true}, {"formula": "RbCr5S8", "space_group": "C2/m", "share_of_atoms": 0.4, "formation_energy_eV_per_atom": -1.167, "structure_is_from": "the Materials Project"}, {"formula": "SnS2", "space_group": "P-3m1", "share_of_atoms": 0.086, "formation_energy_eV_per_atom": -0.521, "structure_is_from": "the Materials Project"}], "energy_above_that_mixture_meV_per_atom": -16}, "notes_on_the_results": {"notes": ["Through its 6 S, Cr shares edges with 2 Cr and 4 Sn. Through its 6 S, Sn shares edges with 4 Cr and 2 Sn. That count leaves out Rb.", "The formation energy is relative to bcc Rb, antiferromagnetic bcc Cr, grey Sn and orthorhombic S₈.", "The relaxed crystal is itself among the listed phases, one built by analogy with a form of KCrSnS₄."], "on_the_method": {"known_error": "On compounds with a large volume per atom in our tests, it missed measured formation enthalpies by 0.06 eV per atom and volumes by 1.7% on average. Its competing phases and elements may have used any of our builds. Put on one zero, their energies agreed within 0.13 meV per atom in nine of ten, but about one magnetic run in fifty ended in another state."}}, "run_times": {"relaxation_and_ground_state": ["r²SCAN+rVV10 single point, 14 runs (spin-polarised): from 5 s (7 atoms, 48 k-points) to 33 s (28 atoms, 60 k-points) on 16 vCPUs, summing to 2.6 min.", "r²SCAN+rVV10 single point, 8 runs (7 atoms): from 14 s (96 k-points, light settings) to 39 s (256 k-points, spin-polarised) on 4 vCPUs (Intel Xeon), summing to 3.1 min.", "r²SCAN+rVV10 relaxation (7 atoms, 96 k-points, spin-polarised, 5 steps): 19 s on 4 vCPUs (AMD EPYC 9R45).", "r²SCAN+rVV10 single point with band energies, 3 runs (28 atoms, spin-polarised): from 18 s (12 k-points, bands at 10 k-points) to 45 s (60 k-points, bands at 36 k-points) on 16 vCPUs (AMD EPYC), summing to 1.8 min.", "r²SCAN+rVV10+SOC single point with band energies (28 atoms, 12 k-points, bands at 10 k-points): 28 s on 16 vCPUs (AMD EPYC).", "Together these used 91 vCPU-minutes."]}}